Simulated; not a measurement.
{"formula": "Nb2PtSe2S4", "space_group": "C2/m", "property": "one free layer's structure and bands, and the energy to peel it off the crystal", "method": {"name": "r²SCAN+rVV10", "program": "dft", "known_error": "In our tests its exfoliation energies lay within the wide scatter of measurements for three crystals and 35% under the one measurement for a fourth, and of gapless layers only graphene has been compared, whose work function it put 0.3 eV too low."}, "notes": ["The layer's values leave out spin–orbit coupling.", "The shortest contact between the crystal's layers is S–S.", "The layer was relaxed with about 14 Å of vacuum between its images, keeping its symmetry, and wasn't tested for distortions or unstable vibrations. Its cell is converged to about 0.3% by its stress, with any steps made between relaxations in fixed cells.", "The space group and the ground state are the bulk crystal's, as are the sizes of the errors in the later notes, though their warnings about the method hold for the layer too."], "caution": "Some of these results are doubtful; see the notes after them.", "values": {"exfoliation_energy_meV_per_Å2": 23.4, "exfoliation_energy_meV_per_atom": 79, "layer_band_gap_eV": 0.0, "layer_states_at_fermi_level_per_eV_per_atom": 0.14, "layer_band_overlap_eV": 0.6, "layer_work_function_eV": 5.63, "layer_magnetic_order": "none", "layer_thickness_between_outermost_nuclei_Å": 3.64, "layer_strain_when_freed_percent": {"least": -0.4, "greatest": 0.0}, "layer_spacing_in_the_crystal_Å": 5.96, "shortest_contact_between_layers_Å": 3.41}, "structure": {"free_layer": {"layer_group_in_its_standard_setting": "c2/m11", "cell": {"a": 3.304, "b": 9.381, "gamma": 100.14}, "columns": ["element", "x", "y", "height_Å"], "atoms": [["Pt", 0.0, 0.0, 0.0], ["Nb", 0.3544, 0.7089, -0.435], ["Nb", 0.6456, 0.2911, 0.435], ["Se", 0.7564, 0.5128, -1.398], ["Se", 0.2436, 0.4872, 1.398], ["S", 0.921, 0.8421, -1.82], ["S", 0.1057, 0.2113, -1.28], ["S", 0.8943, 0.7887, 1.28], ["S", 0.079, 0.1579, 1.82]], "relaxed_in": "r²SCAN+rVV10"}, "bulk_crystal": {"cell": {"a": 12.131, "b": 3.303, "c": 10.101, "beta": 115.55}, "sites": [["Pt", "2a", 0, 0, 0], ["Nb", "4i", 0.3243, 0, 0.7177], ["Se", "4i", 0.3447, 0, 0.4578], ["S", "4i", 0.0089, 0, 0.236], ["S", "4i", 0.2127, 0, 0.1229]], "relaxed_in": "r²SCAN+rVV10", "starting_structure": "a calculated one from the Open Quantum Materials Database"}}, "ground_state": {"method": "r²SCAN+rVV10", "program": "dft", "energy_above_hull_meV_per_atom": 38, "magnetic_order": "none"}, "notes_on_the_results": {"notes": ["The layer's bands overlap only slightly, and the method makes gaps too narrow, so the real layer may have one."]}, "run_times": {"this_property": ["r²SCAN+rVV10 single point, 15 runs (9 atoms): from 11 s (102 k-points, cell with vacuum) to 42 s (1,122 k-points) on 16 vCPUs (AMD EPYC), summing to 6.9 min.", "r²SCAN+rVV10 relaxation in a fixed cell, 4 runs (9 atoms, 102 k-points, cell with vacuum): from 15 s (4 steps) to 18 s (5 steps) on 16 vCPUs (AMD EPYC), summing to 65 s.", "r²SCAN+rVV10 single point with band energies, 3 runs (9 atoms, 102 k-points, cell with vacuum): from 12 s (bands at 24 k-points) to 18 s (bands at 114 k-points) on 16 vCPUs (AMD EPYC), summing to 44 s.", "Together these used 2.3 vCPU-hours."]}}